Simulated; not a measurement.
{"formula": "C2H8CuMoN2O4", "space_group": "P2_1/c", "property": "electric field gradients and quadrupole couplings", "method": {"name": "r²SCAN+rVV10", "program": "dft", "known_error": "In our tests on 74 crystals, none a known magnet or with a U, 83 quadrupole couplings lay typically 10% from the measured ones, but small ones can be far off, and in four salts with nearly degenerate d orbitals Fe's Mössbauer splittings were mostly 1.6 to 3 times too large."}, "notes": ["The gradients are for atoms at rest. Vzz is the tensor's principal value of largest size. A coupling is the size of eQVzz/h, for the isotope's tabulated quadrupole moment Q (Stone, IAEA, INDC(NDS)-0833, 2021). A site's number counts its element's sites in the structure's order.", "The gradients are those of the magnetic state, whose order, uneven filling of the orbitals or slight distortion can give a site a gradient or an asymmetry that the structure's symmetry forbids. Where it makes a site's atoms differ, the largest is given. An NQR line leaves out the hyperfine field of that order, which would split it.", "Our tests had no ²H, and no ¹⁴N in a molecule. Where water or a CH₃, NH₃ or NH₄ group turns, a measured coupling is an average, and can be far smaller.", "The remaining notes are on the crystal's structure and ground state.", "r²SCAN binds monovalent Cu in oxides too weakly against divalent Cu and the metal, by about 0.1 eV for each Cu atom in our test against measurement. So it makes Cu₂O unstable against CuO and Cu, though the real one is stable.", "Without a U, the gap in r²SCAN+rVV10 of a compound with moments on an open d shell can be several times too narrow.", "r²SCAN+rVV10 can choose the wrong magnetic order, or give one to a crystal that really has none."], "caution": "Some of these results are doubtful; see the notes after them.", "values": {"sites": {"N1": {"Vzz_1e21_V_per_m2": -5.63, "asymmetry": 0.52, "isotope": "14N", "quadrupole_coupling_size_MHz": 2.78, "highest_NQR_line_MHz": 2.45}, "N2": {"Vzz_1e21_V_per_m2": -5.57, "asymmetry": 0.45, "isotope": "14N", "quadrupole_coupling_size_MHz": 2.75, "highest_NQR_line_MHz": 2.37}, "H1": {"Vzz_1e21_V_per_m2": 3.12, "asymmetry": 0.12, "isotope": "2H", "quadrupole_coupling_size_MHz": 0.216, "highest_NQR_line_MHz": 0.168}, "H2": {"Vzz_1e21_V_per_m2": 3.47, "asymmetry": 0.1, "isotope": "2H", "quadrupole_coupling_size_MHz": 0.24, "highest_NQR_line_MHz": 0.186}, "H3": {"Vzz_1e21_V_per_m2": 2.73, "asymmetry": 0.04, "isotope": "2H", "quadrupole_coupling_size_MHz": 0.189, "highest_NQR_line_MHz": 0.144}, "H4": {"Vzz_1e21_V_per_m2": 2.69, "asymmetry": 0.06, "isotope": "2H", "quadrupole_coupling_size_MHz": 0.186, "highest_NQR_line_MHz": 0.142}, "H5": {"Vzz_1e21_V_per_m2": 3.02, "asymmetry": 0.11, "isotope": "2H", "quadrupole_coupling_size_MHz": 0.208, "highest_NQR_line_MHz": 0.162}, "H6": {"Vzz_1e21_V_per_m2": 3.33, "asymmetry": 0.09, "isotope": "2H", "quadrupole_coupling_size_MHz": 0.23, "highest_NQR_line_MHz": 0.178}, "H7": {"Vzz_1e21_V_per_m2": 2.71, "asymmetry": 0.04, "isotope": "2H", "quadrupole_coupling_size_MHz": 0.187, "highest_NQR_line_MHz": 0.143}, "H8": {"Vzz_1e21_V_per_m2": 2.64, "asymmetry": 0.06, "isotope": "2H", "quadrupole_coupling_size_MHz": 0.183, "highest_NQR_line_MHz": 0.14}, "Cu": {"Vzz_1e21_V_per_m2": -11.1, "asymmetry": 0.12, "Vzz_axis": "at 82° to its shortest bond (to O)", "isotope": "63Cu", "quadrupole_coupling_size_MHz": 59.1, "highest_NQR_line_MHz": 29.6}, "Mo": {"Vzz_1e21_V_per_m2": 3.38, "asymmetry": 0.81, "isotope": "95Mo", "quadrupole_coupling_size_MHz": 1.8, "highest_NQR_line_MHz": 0.49}, "C1": {"Vzz_1e21_V_per_m2": 2.68, "asymmetry": 0.14}, "C2": {"Vzz_1e21_V_per_m2": 2.94, "asymmetry": 0.29}, "O1": {"Vzz_1e21_V_per_m2": 4.19, "asymmetry": 0.53, "isotope": "17O", "quadrupole_coupling_size_MHz": 2.6, "highest_NQR_line_MHz": 0.742}, "O2": {"Vzz_1e21_V_per_m2": 3.78, "asymmetry": 0.35, "isotope": "17O", "quadrupole_coupling_size_MHz": 2.34, "highest_NQR_line_MHz": 0.686}, "O3": {"Vzz_1e21_V_per_m2": 1.82, "asymmetry": 0.7, "isotope": "17O", "quadrupole_coupling_size_MHz": 1.13, "highest_NQR_line_MHz": 0.314}, "O4": {"Vzz_1e21_V_per_m2": -1.91, "asymmetry": 0.25, "isotope": "17O", "quadrupole_coupling_size_MHz": 1.18, "highest_NQR_line_MHz": 0.35}}}, "structure": {"cell": {"a": 9.72, "b": 9.336, "c": 7.617, "beta": 109.07}, "sites": [["N", "4e", 0.1605, 0.1812, 0.1925], ["N", "4e", 0.3369, 0.5525, 0.7464], ["H", "4e", 0.0874, 0.2226, 0.0743], ["H", "4e", 0.1394, 0.2301, 0.3004], ["H", "4e", 0.3171, 0.1899, 0.0591], ["H", "4e", 0.3538, 0.1915, 0.7499], ["H", "4e", 0.3568, 0.5778, 0.6256], ["H", "4e", 0.3737, 0.6357, 0.8362], ["H", "4e", 0.3981, 0.0956, 0.4616], ["H", "4e", 0.5168, 0.0931, 0.3246], ["Cu", "4e", 0.1231, 0.5302, 0.6964], ["Mo", "4e", 0.1758, 0.6006, 0.2234], ["C", "4e", 0.3126, 0.2018, 0.1999], ["C", "4e", 0.4039, 0.0857, 0.3215], ["O", "4e", 0.0841, 0.0045, 0.8487], ["O", "4e", 0.0825, 0.7331, 0.6507], ["O", "4e", 0.1849, 0.5075, 0.0281], ["O", "4e", 0.351, 0.6367, 0.3746]], "relaxed_in": "r²SCAN+rVV10", "starting_structure": "a measured one from the Crystallography Open Database"}, "ground_state": {"method": "r²SCAN+rVV10", "program": "dft", "energy_above_hull_meV_per_atom": 121, "magnetic_order": "ferromagnetic", "kind_of_order_is_decided_in_this_method": false}, "notes_on_the_results": {"notes": ["Among the atoms of Cu, Vzz lies along 2 different directions.", "By Löwdin's projections, Cu's d orbitals hold 9.30 electrons, and dxy + dx²−y² − (dxz + dyz)/2 − dz² is −0.58, with z along the axis of Vzz. These counts move charge from anions to cations, so they compare only between sites with like neighbours, and to about 0.03 electron. A positive imbalance makes Vzz more positive, but uneven p orbitals, which aren't counted, often outweigh it.", "Where the asymmetry is near 1, Vzz's sign and axis say little.", "The remaining notes are on the crystal's structure and ground state.", "The magnetic order is undecided, since the lowest states are too close to rank with confidence."]}, "run_times": {"this_property": ["r²SCAN+rVV10 single point with electric field gradients (72 atoms, 60 k-points, spin-polarised): 94 s on 16 vCPUs (AMD EPYC).", "r²SCAN+rVV10 single point (72 atoms, 60 k-points, spin-polarised): 2.0 min on 16 vCPUs (AMD EPYC).", "Together these used 57 vCPU-minutes."]}}